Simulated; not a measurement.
{"formula": "GaS", "space_group": "P6_3/mmc", "property": "electric field gradients and quadrupole couplings", "method": {"name": "r²SCAN+rVV10", "program": "dft", "known_error": "In our tests on 74 crystals, 83 quadrupole couplings of various elements lay typically 10% from the measured ones, and within 25% four times in five, though small ones can be far off."}, "notes": ["The gradients are for atoms at rest. Vzz is the tensor's principal value of largest size. A coupling is the size of eQVzz/h, for the isotope's tabulated quadrupole moment Q (Stone, IAEA, INDC(NDS)-0833, 2021).", "The remaining notes are on the crystal's structure and ground state.", "The gap in r²SCAN+rVV10 is typically 20 to 30% too narrow, by our tests."], "values": {"sites": {"Ga": {"Vzz_1e21_V_per_m2": -8.45, "asymmetry": 0.0, "Vzz_axis": "along c (towards a neighbouring Ga)", "isotope": "69Ga", "quadrupole_coupling_size_MHz": 35.0, "highest_NQR_line_MHz": 17.5}, "S": {"Vzz_1e21_V_per_m2": -5.72, "asymmetry": 0.0, "isotope": "33S", "quadrupole_coupling_size_MHz": 9.6, "highest_NQR_line_MHz": 4.8}}}, "structure": {"cell": {"a": 3.581, "c": 15.507}, "sites": [["Ga", "4e", 0, 0, 0.1714], ["S", "4f", "1/3", "2/3", 0.1024]], "relaxed_in": "r²SCAN+rVV10", "starting_structure": "a calculated one from the Materials Project"}, "ground_state": {"method": "r²SCAN+rVV10", "program": "dft", "energy_above_hull_meV_per_atom": 0, "magnetic_order": "none"}, "notes_on_the_results": {"notes": ["By Löwdin's projections, Ga's p orbital along the axis of Vzz holds 0.74 electrons, and the two across it 0.51 each on average. These counts move charge from anions to cations, so they compare only between sites with like neighbours, and to about 0.03 electron. They can explain a change of tens of percent in a gradient, but no smaller one."]}, "run_times": {"this_property": ["r²SCAN+rVV10 single point with electric field gradients (8 atoms, 363 k-points): 8 s on 4 vCPUs (AMD EPYC).", "r²SCAN+rVV10 single point (8 atoms, 363 k-points): 19 s on 4 vCPUs (Intel Xeon).", "Together these used 1.8 vCPU-minutes."]}}